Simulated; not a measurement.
{"formula": "EuNpN3", "space_group": "Imma", "property": "electric field gradients and quadrupole couplings", "method": {"name": "r²SCAN", "program": "dft", "known_error": "In our tests on 74 crystals, none a known magnet or with a U, 83 quadrupole couplings lay typically 10% from the measured ones, but small ones can be far off, and in four salts with nearly degenerate d orbitals Fe's Mössbauer splittings were mostly 1.6 to 3 times too large."}, "notes": ["The gradients are for atoms at rest. Vzz is the tensor's principal value of largest size. A coupling is the size of eQVzz/h, for the isotope's tabulated quadrupole moment Q (Stone, IAEA, INDC(NDS)-0833, 2021). A site's number counts its element's sites in the structure's order.", "Spin–orbit coupling is left out, which can move the gradients at and beside Eu and Np. In our tests it moved some heavy elements' by next to nothing, and Bi's in Bi₂Se₃ by over half.", "The gradients are those of the magnetic state, whose order, uneven filling of the orbitals or slight distortion can give a site a gradient or an asymmetry that the structure's symmetry forbids. Where it makes a site's atoms differ, the largest is given. An NQR line leaves out the hyperfine field of that order, which would split it.", "The remaining notes are on the crystal's structure and ground state.", "r²SCAN can make the volume of a compound of divalent Eu 5% too small. It also binds trivalent Eu too weakly, by about 0.6 eV for each Eu atom beyond its usual error, in our test against measurement.", "A partly filled 5f shell has several states in r²SCAN, and a calculation can end in one that is up to 0.1 eV per atom above the lowest, with another gap and another ranking of the magnetic orders. In our tests, r²SCAN's volumes for metals with moments on uranium, plutonium or americium ran from 6% too small to 15% too large.", "The ground state's moments on neptunium are the spins alone, without the orbital moments that spin–orbit coupling brings. The real moments on neptunium, and their order, may be quite different, and in many such metals they vanish.", "r²SCAN can give a metal moments that are too large, or that the real one lacks, and can choose the wrong order."], "caution": "The crystal's structure or ground state is in some doubt; see the notes after the results.", "values": {"sites": {"Eu": {"Vzz_1e21_V_per_m2": null}, "Np": {"Vzz_1e21_V_per_m2": null}, "N1": {"Vzz_1e21_V_per_m2": 1.1, "asymmetry": 0.63, "Vzz_axis": "along a", "isotope": "14N", "quadrupole_coupling_size_MHz": 0.543, "highest_NQR_line_MHz": 0.493}, "N2": {"Vzz_1e21_V_per_m2": -0.66, "asymmetry": 0.43, "Vzz_axis": "at 13° to its shortest bond (to Np)", "isotope": "14N", "quadrupole_coupling_size_MHz": 0.328, "highest_NQR_line_MHz": 0.282}}}, "structure": {"cell": {"a": 5.835, "b": 8.314, "c": 5.887}, "sites": [["Eu", "4e", 0, 0.25, 0.4861], ["Np", "4a", 0, 0, 0], ["N", "4e", 0, 0.25, 0.9011], ["N", "8g", 0.25, 0.0555, 0.25]], "relaxed_in": "r²SCAN", "starting_structure": "a calculated one, made by putting other elements into a structure from the Materials Project or the Crystallography Open Database and relaxing it with the learned potential PET-OMat"}, "ground_state": {"method": "r²SCAN", "program": "dft", "energy_above_hull_meV_per_atom": 67, "magnetic_order": "ferromagnetic"}, "notes_on_the_results": {"notes": ["In 10²¹ V/m², Vzz comes out as +5.34 (asymmetry 0.59) at Eu. That isn't given as a value, since the f shell isn't half full, and this calculation can't be relied on for which of its orbitals are filled.", "In 10²¹ V/m², Vzz comes out as −9.16 (asymmetry 0.62) at Np. That isn't given as a value, since the f shell may be partly filled, and this calculation can't be relied on for which of its orbitals are filled.", "By Löwdin's projections, N1's p orbital along the axis of Vzz holds 1.31 electrons, and the two across it 1.29 each on average; N2's p orbital along the axis of Vzz holds 1.24 electrons, and the two across it 1.32 each on average. These counts move charge from anions to cations, so they compare only between sites with like neighbours, and to about 0.03 electron. In our tests an imbalance of under 0.2 electron followed the gradient poorly.", "The remaining notes are on the crystal's structure and ground state.", "Its Eu has a moment of about 6 μB, which marks it as trivalent, or nearly so. The real trivalent ion has no moment in its ground state, since its orbital moment, which is left out here, cancels its spin. r²SCAN also puts its one empty majority-spin 4f level at or just above the Fermi level, which closes any real gap or makes it far too narrow.", "r²SCAN puts europium's filled 4f states too high, which often closes a gap, and then makes its magnetic order unreliable. In that functional the crystal's electrons nearly fill whole bands, so the real one may well be a semiconductor. DFT can miss strong correlation in the 5f bands of neptunium, so the real states at the Fermi level may be quite different."]}, "run_times": {"this_property": ["r²SCAN single point with electric field gradients, 2 runs (10 atoms, spin-polarised): 2.6 min (11×11×11 k-mesh) and 6.3 min (14×14×14 k-mesh) on 16 vCPUs (Intel Xeon).", "r²SCAN single point (10 atoms, 576 k-points, spin-polarised): 84 s on 16 vCPUs (Intel Xeon).", "Together these used 2.7 vCPU-hours."]}}